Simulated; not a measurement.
{"material": "amorphous Hf₈₄Mg₁₆ oxynitride with 49% N", "nominal_atomic_percent": {"Hf": 33.9, "Mg": 6.46, "N": 29.23, "O": 30.42}, "how_its_cells_were_made": "The learned potential PET-MAD-S 1.6 cooled 6 melts of about 100 atoms (starting temperature 4300 to 4500 K) at 95 to 290 K/ps, with its pressure corrected to DFT's, to 45% of their starting temperature, and then to 300 K in a few ps. VASP, in r²SCAN+rVV10 without spin, then relaxed each glass's atoms and volume at 0 K. Springs kept the hot anions from pairing. So fast a quench leaves more disorder than a real glass has, and the composition may really crystallise or unmix.", "cell": "Number 5 of 6. One cell's values scatter about the glass's.", "atoms_in_the_cell": {"Hf": 35, "Mg": 6, "N": 30, "O": 31}, "structure": {"method": "A learned potential's quench, last relaxed in r²SCAN+rVV10 by our DFT code.", "cubic_cell_side_angstrom": 10.922, "positions_angstrom": {"Hf": [[1.08, 7.13, 2.27], [9.21, 4.8, 1.85], [7.45, 0.88, 9.57], [6.3, 8.51, 7.81], [10.24, 1.7, 0.98], [2.55, 2.34, 6.6], [1.06, 7.45, 9.26], [9.24, 9.48, 1.83], [0.84, 6.56, 6.13], [1.61, 0.42, 3.25], [6.97, 6.41, 10.43], [4.9, 3.12, 4.28], [9.29, 7.19, 3.98], [3.75, 6.98, 7.25], [1.77, 4.0, 1.08], [3.81, 7.34, 0.02], [10.13, 1.22, 7.68], [9.38, 9.26, 6.7], [9.6, 0.6, 4.45], [1.45, 10.13, 0.17], [9.16, 9.14, 9.76], [5.32, 7.23, 2.83], [10.83, 3.96, 9.33], [7.24, 1.17, 2.1], [9.32, 3.92, 5.43], [4.18, 1.57, 1.0], [6.72, 5.68, 5.04], [1.17, 3.42, 3.99], [3.95, 10.34, 8.88], [7.02, 9.52, 4.21], [3.99, 10.21, 5.58], [9.22, 6.39, 8.03], [6.82, 1.64, 6.15], [6.23, 9.62, 0.36], [3.91, 4.37, 9.6]], "Mg": [[7.79, 3.81, 8.83], [3.49, 9.34, 2.86], [5.65, 4.34, 7.35], [1.93, 1.78, 9.45], [5.63, 4.44, 1.61], [3.17, 5.57, 3.97]], "N": [[4.29, 8.98, 7.26], [5.01, 9.13, 4.2], [10.47, 0.23, 2.5], [9.18, 9.3, 4.04], [10.64, 3.86, 0.51], [3.04, 3.57, 4.89], [3.37, 6.26, 9.16], [7.18, 9.97, 2.19], [9.91, 6.87, 2.05], [3.17, 0.57, 10.44], [1.47, 5.1, 2.78], [7.85, 7.67, 8.78], [0.87, 2.48, 7.81], [8.81, 10.66, 8.37], [1.43, 2.28, 2.13], [5.73, 6.46, 6.76], [7.12, 7.37, 3.92], [6.42, 3.52, 5.59], [6.05, 0.91, 0.4], [8.7, 0.14, 0.3], [5.21, 5.24, 3.66], [7.53, 0.8, 4.31], [8.62, 5.08, 3.96], [3.9, 3.62, 0.63], [5.33, 6.36, 0.93], [0.27, 5.72, 8.32], [10.35, 8.31, 8.29], [10.84, 8.82, 10.92], [6.04, 10.31, 9.11], [10.47, 10.81, 6.16]], "O": [[7.5, 5.04, 1.01], [0.54, 7.34, 4.3], [3.24, 7.27, 2.82], [8.61, 2.64, 1.81], [3.17, 0.58, 7.45], [2.6, 8.95, 9.85], [5.66, 2.52, 2.51], [9.56, 7.12, 6.07], [1.71, 9.41, 2.02], [1.8, 7.81, 7.4], [7.3, 9.51, 6.34], [4.55, 8.97, 1.2], [1.89, 3.74, 9.88], [9.23, 2.5, 9.2], [10.16, 2.61, 4.1], [3.53, 0.48, 2.57], [5.47, 7.93, 9.81], [1.83, 6.65, 0.37], [2.73, 6.15, 5.74], [8.88, 2.07, 6.33], [6.72, 2.23, 8.16], [8.79, 5.27, 9.68], [0.44, 0.87, 10.37], [2.38, 9.96, 4.56], [6.03, 4.77, 9.32], [1.51, 1.52, 4.92], [4.87, 1.23, 5.47], [7.87, 8.27, 0.34], [8.34, 4.78, 7.04], [3.88, 3.44, 7.81], [0.26, 4.63, 5.53]]}}, "density": {"method": "The volume that VASP's r²SCAN+rVV10 gave after the learned potential's quench.", "known_error": "It was 4% from the measured density (root mean square) in 45 oxide glasses and dense films.", "g_per_cm3": 9.32}, "thermal_conductivity": {"method": "Calculated by the harmonic theory of Allen and Feldman, in r²SCAN+rVV10 without spin, by our plane-wave PAW DFT code. That relaxed the cell's atoms again at its volume, to 0.003 eV/Å, and found its force constants by perturbation theory, at 500 eV and Γ. They were interpolated to 4×4×4 wavevectors, with the long-ranged forces of the Born charges. A mode's diffusivity sums its couplings to the others by the heat flux, and we gave that sum's delta function a Gaussian's standard deviation of 1.1 meV, which is four spacings of the lower half of the modes. The modes have Bose–Einstein statistics, and the structure is frozen at every temperature. Anharmonicity, the long free paths of sound waves, any electrons' heat and a film's interfaces are left out.", "known_error": "It usually reads low, and it failed its check on films. For about 55 bulk oxide glasses at room temperature, it gave a median 0.8 of the measured value, and 0.65 to 1.1 for eight in ten. About a quarter of those were measured as diffusivities, which we multiplied by our own heat capacities. For 19 oxide and nitride films the median was 0.8 too, but that range was 0.5 to 1.6, and it predicted the changes between one laboratory's films no better than assuming none. In–Zn and In–Ga–Zn oxides read 0.45 to 0.75, and no oxide of Hf or Zr could be checked. Other temperatures are nearly unchecked, and the cold values can be much lower still, as Si₃N₄'s was at 100 K.", "at_300_k_w_per_m_k": 0.751, "along_x_y_and_z_at_300_k_w_per_m_k": [0.756, 0.721, 0.775], "by_temperature_w_per_m_k": {"100 K": 0.383, "150 K": 0.513, "200 K": 0.616, "250 K": 0.694, "300 K": 0.751, "400 K": 0.823, "500 K": 0.864, "600 K": 0.889}}, "dielectric_response": {"method": "Perturbation theory in r²SCAN+rVV10 by our DFT code, on a shifted 2×2×2 mesh, with the ions' part from the harmonic modes at Γ. One soft mode can dominate that part in a cell.", "known_error": "These weren't themselves checked against measurements. In 356 oxide cells both constants were a median 2% above those of a method in VASP, whose static constant erred by about 25% against measured oxides. That one was 1.6 to 1.8 times too high for five of nine films with much La or Zr, and only 0.4 to 0.6 of the four highest measured constants, those of Nb₂O₅, SrTa₂O₆, LaLuO₃ and a bismuth borate.", "electronic_dielectric_constant": 5.76, "static_dielectric_constant": 26.8, "mean_born_charges_e": {"Hf": 4.78, "Mg": 2.1, "N": -3.27, "O": -2.64}}, "notes_on_the_results": {"remarks": ["2 of the 6 melts showed Bragg peaks at first, and ended amorphous only when cooled again, faster."]}, "run_times": ["r²SCAN+rVV10 relaxation, perturbation theory with a field and Allen–Feldman sums in our DFT code (102 atoms): 933 s on 16 vCPUs (AMD EPYC)."]}